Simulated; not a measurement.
{"series": "Li on La's site in different crystals", "what_changes": "the host, in order of its band gap", "about": "These values are gathered from the members' own records, and the series may have further members that aren't given here. A pair of members is compared in the methods that have both. The methods disagree on it if two put it in opposite orders, each by more than any stated margin, and it's otherwise too close to tell if one is within that margin. Signs are counted likewise. A percentage is null where the mean size is within the margin. Agreement between methods doesn't show that they're right.", "quantities": [{"quantity": "the acceptor level, at which it turns negative, in eV above the valence-band top", "methods_and_checks": ["Each member is one guest atom in a supercell at one k-point, corrected for the cell's size, and usually by a larger cell in r²SCAN, which in narrow gaps has four. With VASP its structures were searched for in PBEsol and relaxed in r²SCAN, with rVV10 where that is named. The hybrids HSE06 and DD-RSH-CAM, in our DFT code, start mainly from those and from each other's, and r²SCAN's levels are set against HSE06's band edges, so the three aren't independent. Spin–orbit coupling is left out. Where an element has several sites, members may be on different ones. A value that isn't settled is left out, and the members' own records have further doubts. On 104 measured levels r²SCAN was 14% of the gap off on average, which passed our mark. It missed on 3d metals on a site and in Ge. On 105 measured levels HSE06 was 13% of the gap off on average, which passed our mark. It missed on 3d metals on a site, on interstitials and in Ge. On 98 measured levels DD-RSH-CAM was 16% of the gap off on average, which passed our mark. It missed on 3d metals on a site, on interstitials, in Ge, on single acceptors, on interstitial hydrogen and on 3d metals. The tests of the method as it's run here weren't blind: the calculation, and our rules for which values count, were refined after results on those cases had been seen, though nothing was fitted to them. In earlier blind tests against measurement, all three passed our mark on hydrogen and missed it on single donors, and r²SCAN passed it on 3d metals and missed it on single acceptors. A level in the gap is never negative, so the tally of signs says nothing here."], "members": [{"member": "La2O3 (Ia-3)", "note": "It is (+1/−1) in r²SCAN. It is (+1/−2) in HSE06 and DD-RSH-CAM. It rests on a trapped carrier's orbital in r²SCAN. It was also given starting structures that our other runs suggested, which other members may have lacked.", "r²SCAN": 1.15, "HSE06": 1.27, "DD-RSH-CAM": 2.29}, {"member": "La2O3 (P-3m1)", "note": "It is (0/−2) in each method.", "r²SCAN": 1.36, "HSE06": 1.48, "DD-RSH-CAM": 2.25}, {"member": "LaAlO3 (R-3c)", "note": "It is (0/−2) in HSE06. It isn't settled in r²SCAN. It has no larger supercell.", "HSE06": 0.74, "DD-RSH-CAM": 1.43}], "agreement": {"margin": 0.05, "all methods": {"on_each_member's_sign": {"agree": 3, "disagree": 0}, "on_each_pair's_order": {"agree": 2, "disagree": 0, "too_close_to_tell": 1}}, "DD-RSH-CAM against HSE06": {"on_each_member's_sign": {"agree": 3, "disagree": 0}, "on_each_pair's_order": {"agree": 2, "disagree": 0, "too_close_to_tell": 1}, "mean_difference": 0.827, "mean_absolute_difference_as_percent_of_the_mean_size": 71.1, "mean_absolute_difference_in_changes_between_members_as_percent_of_their_mean_size": 44.6}, "r²SCAN against HSE06": {"on_each_member's_sign": {"agree": 2, "disagree": 0}, "on_each_pair's_order": {"agree": 1, "disagree": 0}, "mean_difference": -0.12, "mean_absolute_difference_as_percent_of_the_mean_size": 8.7, "mean_absolute_difference_in_changes_between_members_as_percent_of_their_mean_size": 0.0}}}, {"quantity": "formation energy from the elements at 0 K, with the Fermi level in mid-gap, in eV", "methods_and_checks": ["The guest comes from its element at 0 K, and any atom that it replaces returns to its own, so no compound limits their chemical potentials. The Fermi level is in the middle of HSE06's gap, and each method has its own lowest charge there. The elements have r²SCAN's structures and magnetic orders in each method, but for weak moments and moves worth under 0.05 eV, and any change that r²SCAN found in a larger supercell is added in each. Unless it's noted otherwise, the r²SCAN and rev-vdW-DF2 values are VASP's, shifted by our DFT code's difference from it on single points in r²SCAN. The HSE06 value comes from the same code and supercells as its levels, with no dispersion forces. The rev-vdW-DF2 value comes from single points in VASP on r²SCAN's structures and spins, at each charge within 0.5 eV of the lowest in r²SCAN. HSE06's and rev-vdW-DF2's formation energies haven't been checked against measurements."], "members": [{"member": "La2O3 (Ia-3)", "note": "HSE06's value rests on elemental La, and a hybrid is poorly suited to a metal with partly filled d bands. It was also given starting structures that our other runs suggested, which other members may have lacked.", "r²SCAN": 6.18, "HSE06": 6.12, "rev-vdW-DF2": 5.63}, {"member": "La2O3 (P-3m1)", "note": "HSE06's value rests on elemental La, and a hybrid is poorly suited to a metal with partly filled d bands.", "r²SCAN": 5.08, "HSE06": 5.07, "rev-vdW-DF2": 4.57}, {"member": "LaAlO3 (R-3c)", "note": "HSE06's value rests on elemental La, and a hybrid is poorly suited to a metal with partly filled d bands. It has no larger supercell.", "r²SCAN": 5.45, "HSE06": 5.18, "rev-vdW-DF2": 5.03}], "agreement": {"margin": 0.1, "all methods": {"on_each_member's_sign": {"agree": 3, "disagree": 0}, "on_each_pair's_order": {"agree": 3, "disagree": 0}}, "HSE06 against r²SCAN": {"on_each_member's_sign": {"agree": 3, "disagree": 0}, "on_each_pair's_order": {"agree": 3, "disagree": 0}, "mean_difference": -0.113, "mean_absolute_difference_as_percent_of_the_mean_size": 2.0, "mean_absolute_difference_in_changes_between_members_as_percent_of_their_mean_size": 23.6}, "rev-vdW-DF2 against r²SCAN": {"on_each_member's_sign": {"agree": 3, "disagree": 0}, "on_each_pair's_order": {"agree": 3, "disagree": 0}, "mean_difference": -0.493, "mean_absolute_difference_as_percent_of_the_mean_size": 8.9, "mean_absolute_difference_in_changes_between_members_as_percent_of_their_mean_size": 11.8}}}]}